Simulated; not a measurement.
{"formula": "GaS", "space_group": "P6_3/mmc", "property": "relaxed structure and ground state", "method": {"name": "PBE0", "program": "dft", "in_general": "The crystal is relaxed with density functional theory in a plane-wave PAW code, using PBE0, a hybrid functional with a quarter of exact exchange, with spin. DFT starts from a learned potential's guess (PET-MAD or PET-OMat) where that lies near the starting structure, and from the starting structure too where the guess goes far. A few collinear magnetic orders are tried wherever a moment survives, and the relaxation keeps the starting symmetry unless such an order lowers it. All this is at 0 K, for perfectly ordered crystals, without zero-point energy, spin–orbit coupling, a Hubbard U or long-range dispersion forces. Here r²SCAN relaxes each crystal first and searches its magnetic orders. PBE0 then relaxes it again on a coarser k-mesh, and its energy is corrected to the usual mesh by the change that r²SCAN shows between the two. In HSE06, where we tested it, that leaves an error of about 2 meV per atom in an insulator, and up to 20 in a metal. Where both functionals give a crystal no moments and a gap of over 0.15 eV, and r²SCAN shows that the coarser mesh displaces its structure, that is corrected in the same way."}, "structure": {"cell": {"a": 3.596, "c": 17.323}, "sites": [["Ga", "4f", "1/3", "2/3", 0.179], ["S", "4f", "1/3", "2/3", 0.6176]], "relaxed_in": "PBE0", "starting_structure": "a measured one from the Crystallography Open Database", "before_relaxation": {"space_group": "P6_3/mmc", "cell": {"a": 3.585, "c": 15.5}, "sites": [["Ga", "4f", "1/3", "2/3", 0.17], ["S", "4f", "1/3", "2/3", 0.6]]}}, "values": {"volume_Å3_per_atom": 24.25, "density_g_per_cm3": 3.48, "formation_energy_eV_per_atom": -0.773, "band_gap_eV": 3.6, "least_direct_gap_eV": 3.81, "magnetic_order": "none"}, "measured": ["Measured at an unlisted temperature: a = 3.585 Å and c = 15.500 Å (Wyckoff, Crystal Structures, volume 1, 1963; COD 9008966). The relaxed volume is 12.4% larger. In the measured cell, the relaxed fractional coordinates put every atom within 0.28 Å of its measured place."], "notes_on_the_results": {"notes": ["Relaxed GaS: space group P6_3/mmc, 8 atoms in the primitive cell, 24.25 Å³ per atom, 3.48 g/cm³", "Neighbours: Ga has 3 S at 2.33 Å and 1 Ga at 2.46 Å [GaS₃, with angles of 101°]. S has 3 Ga at 2.33 Å.", "The strongest bonds, judged by their lengths, form layers, and the shortest contact between those is S–S at 4.57 Å.", "Formation energy: −0.773 eV per atom, from α-Ga (space group Cmce) and orthorhombic S₈ (space group Fddd).", "Magnetism: no moments.", "r²SCAN had relaxed the crystal to 22.56 Å³ per atom.", "Band gap (PBE0): 3.60 eV, indirect, from a point near k = (0.08, 0.03, 0) to M. The least direct gap is 3.81 eV, at Γ. On this structure r²SCAN's gap is 2.45 eV, and its least direct gap is 2.63 eV. Here k is in the reciprocal axes of the conventional cell."]}, "run_times": {"this_calculation": ["r²SCAN single point, 3 runs (8 atoms): from 2 s (54 k-points) to 9 s (98 k-points, spin-polarised) on 4 vCPUs (Intel Xeon), summing to 16 s.", "r²SCAN relaxation, 2 runs (8 atoms): 17 s (363 k-points, 4 steps) and 21 s (98 k-points, 9 steps) on 4 vCPUs (Intel Xeon).", "PBE0 relaxation, 2 runs (8 atoms, 54 k-points): 33 s (2 steps) and 95 s (8 steps) on 16 vCPUs (Intel Xeon).", "r²SCAN single point with band energies, 2 runs (8 atoms, 98 k-points): 4 s (bands at 18 k-points) and 9 s (bands at 54 k-points) on 4 vCPUs (Intel Xeon).", "PBE0 single point with band energies (8 atoms, 98 k-points, bands at 3 k-points): 1.8 min on 16 vCPUs (Intel Xeon).", "Together these used 68 vCPU-minutes."]}}